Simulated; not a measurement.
{"formula": "Au2InSn", "space_group": "Pmmn", "property": "Mössbauer parameters", "of": {"nucleus": "119Sn"}, "method": {"name": "r²SCAN", "program": "dft", "known_error": "In our tests its isomer shifts missed 27 measured ones by 0.12 mm/s on average, and its splittings were typically a quarter off, and too large for tin(II)."}, "notes": ["The parameters are for atoms at rest. Velocities are for the γ ray of 23.87 keV. The splitting has the sign of eQVzz, for the excited level's tabulated quadrupole moment Q of −132 mb (Stone, IAEA, INDC(NDS)-0833, 2021).", "The isomer shift is against CaSnO₃ or SnO₂, from the density at the nucleus by a straight line that is fitted to the measured shifts of 27 sites. How well it ranks similar crystals hasn't been tested.", "Spin–orbit coupling is left out, which can move the gradients at and beside Au, In and Sn. In our tests it moved some heavy elements' by next to nothing, and Bi's in Bi₂Se₃ by over half.", "Where the asymmetry is near 1, the signs and Vzz's axis say little."], "values": {"sites": {"Sn": {"isomer_shift_mm_per_s": 2.27, "quadrupole_splitting_mm_per_s": -0.13, "Vzz_1e21_V_per_m2": 1.43, "asymmetry": 0.93, "Vzz_axis": "along c"}}}, "structure": {"origin_choice": 2, "cell": {"a": 4.337, "b": 5.628, "c": 7.375}, "sites": [["Au", "4e", 0.25, 0.5017, 0.2493], ["In", "2a", 0.25, 0.25, 0.584], ["Sn", "2b", 0.25, 0.75, 0.9104]], "relaxed_in": "r²SCAN", "starting_structure": "a calculated one from the Alexandria database"}, "ground_state": {"method": "r²SCAN", "program": "dft", "energy_above_hull_meV_per_atom": 0, "magnetic_order": "none"}, "notes_on_the_results": {"notes": ["By Löwdin's projections, Sn's valence shell holds 1.67 s and 2.67 p electrons, of which the p orbital along the axis of Vzz holds 0.87 electrons, and the two across it 0.90 each on average. These counts move charge from anions to cations, so they compare only between sites with like neighbours, and to about 0.03 electron. In our tests an imbalance of under 0.2 electron followed the gradient poorly. In a few test crystals an s electron was worth about +3.6 mm/s of shift, and a p electron −0.4.", "The remaining notes are on the crystal's structure and ground state.", "The crystal's relaxation began in space group P2_1/m with 8 atoms in the primitive cell, and ended within 0.03 Å of the higher symmetry of space group Pmmn."]}, "run_times": {"this_property": ["r²SCAN single point with electric field gradients, 2 runs (8 atoms): 16 s (1,056 k-points) and 40 s (2,160 k-points) on 16 vCPUs (AMD EPYC).", "r²SCAN single point (8 atoms, 480 k-points): 14 s on 16 vCPUs (AMD EPYC).", "Together these used 19 vCPU-minutes."]}}